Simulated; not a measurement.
{"material": "Pm-3m NbO(100) on P4₁2₁2 Ti₅Si₄(001)", "family": "joints between two conductors", "design": {"substrate": "Ti5Si4", "film": "NbO", "fit": 1}, "method": "One abrupt interface between two stoichiometric slabs in vacuum, at 0 K, with the film strained to the substrate. Indices are on the axes of each space group's standard setting. Each crystal was relaxed beforehand in r²SCAN+rVV10 in VASP. The learned potential PET-MAD ranked its faces and endings, and with D3 chose the arrangement, and but for magnetic metals and some other magnets set the film's thinning and inner displacements and each slab's far face, which DFT holds as they are. r²SCAN+rVV10 in our DFT code (PAW, 480 eV, dipole correction) relaxed up to 6 Å on each side of the interface, and the same atoms of each slab alone, for up to three pairs of endings. The values are those of the pair with the highest work of separation less the cost of its two cuts, which is the potential's less what the bare slabs gain in DFT.", "check_against_measurements": {"summary": "The works were compared with published values for 30 pairs. The 6 pairs of solid elements, whose values rest on estimated surface energies, were 0.27 J/m² off (root mean square), but the 24 of a metal on a carbide, nitride or boride, mostly measured as liquid drops and then raised by 28% (the median by which the solid metals' calculated surface energies exceed their liquids' measured surface tensions), were 1.3 J/m² too high on average, and their differences hardly beat predicting none (1.15 against 1.26 J/m²). The work functions of 41 faces, nearly all of elements, were 0.31 eV off, and 0.11 eV too low on average. Works between other compounds, and the distance, are unchecked. About a fifth of the library was added after this comparison: most of its magnets, ordered alloys and semimetals, every crystal of over 24 atoms, and those with Pr, Nd or a noble gas.", "properties": {"work of separation": {"bar": "missed, with an error in a change of 1.18 J/m², against a bar of 0.45 and 1.44 for predicting no change", "least_change_taken_as_resolved": "1.45 J/m²"}, "contact potential": {"bar": "missed, with an error in a change of 0.41 eV, against a bar of 0.30 and 0.82 for predicting no change", "least_change_taken_as_resolved": "0.45 eV"}}}, "warnings": ["Only those faces of Ti₅Si₄ that have small cells were tried, so it may have one of lower energy.", "Nothing tests how far the two crystals would react in time, or whether this interface could be grown. Other faces, endings or oxygen contents can give very different values."], "substrate": {"formula": "Ti5Si4", "space_group": "P4_12_12", "lattice_lengths_A": [6.679, 6.679, 12.144], "face": "(001)", "cells_in_the_ending": 1, "outer_planes_before_relaxing": "Ti, Ti at 0.4 Å, Si₂ at 0.9 Å, Ti₂ at 1.5 Å", "on_the_relaxed_bare_face": "each element's outermost atom lies at a depth of 0.0 Å for Ti and 0.4 Å for Si", "bare_work_function_eV": 3.6}, "film": {"formula": "NbO", "space_group": "Pm-3m", "lattice_lengths_A": [4.208, 4.208, 4.208], "face": "(100)", "cells_in_the_ending": 1, "outer_planes_before_relaxing": "Nb₂O, NbO₂ at 2.1 Å", "on_the_relaxed_bare_face": "each element's outermost atom lies at a depth of 0.0 Å for O and 0.3 Å for Nb", "note": "The lattice lengths are the unstrained crystal's, and the bare levels the strained film's.", "bare_work_function_eV": 3.47}, "fit": "5 cells of NbO(100) on 2 of Ti₅Si₄(001), with [02-1] along [110], in 89.2 Å² and 162 atoms; the film is strained by +0.4% and +0.4% in the plane and −0.1% along its normal", "values": {"work_of_separation_J_per_m2": 3.72, "shortest_distance_across_A": 2.08, "contact_potential_eV": -0.13}, "standard_errors": {}, "definitions": {"work_of_separation_J_per_m2": "The energy to part the interface into two relaxed slabs, with the film still strained.", "shortest_distance_across_A": "The shortest distance between an atom of the substrate and one of the film.", "contact_potential_eV": "The film's work function less the substrate's, on the bare faces that join."}, "search": ["the learned potential PET-MAD, with D3's dispersion, relaxed 96 placings of 6 pairs of endings, and has a work of separation of 3.88 J/m² for this one", "Ti₅Si₄ ends, before relaxing and in one cell of its face, in Ti, Ti at 0.4 Å, Si₂ at 0.9 Å, Ti₂ at 1.5 Å", "NbO ends, before relaxing and in one cell of its face, in Nb₂O, NbO₂ at 2.1 Å"], "other_endings": ["in the same DFT with Ti₅Si₄ ending in Si, Ti at 0.4 Å, Ti at 0.8 Å, Ti at 1.2 Å (the cut goes through a plane of Si₂, and leaves it partly filled, with Si), which ranks 0.21 J/m² behind: contact potential −0.56 eV and work of separation 3.67 J/m², with a bare work function of 4.03 eV for Ti₅Si₄ and O–Ti nearest across (its joined cell's furthest atom, of Si, moved 0.77 Å)", "in the same DFT with Ti₅Si₄ ending in Ti, Si₂ at 0.5 Å, Ti₂ at 1.1 Å, Si₂ at 1.8 Å, which ranks 0.35 J/m² behind: contact potential −0.95 eV and work of separation 3.37 J/m², with a bare work function of 4.42 eV for Ti₅Si₄ and O–Ti nearest across (its joined cell's furthest atom, of Nb, moved 0.45 Å)"], "bonding": "shortest distance across 2.08 Å (O–Ti, the film's atom first); contacts within 1.17 times their covalent radii and 0.7 Å of both atoms' shortest: O–Ti 3.4 per nm² at 2.08–2.28 Å, Nb–Si 10.1 per nm² at 2.57–3.09 Å, Nb–Ti 17.9 per nm² at 2.62–3.24 Å", "structure": {"cell_A": [[6.679, 6.679, 0.0], [-6.679, 6.679, 0.0], [0.0, 0.0, 38.4]], "symbols": "Ti Si Si Ti Ti Si Si Ti Ti Ti Si Si Ti Ti Si Si Ti Ti Ti Si Si Ti Ti Si Si Ti Ti Ti Si Si Ti Ti Si Si Ti Ti Ti Si Si Ti Ti Si Si Ti Ti Ti Si Si Ti Ti Si Si Ti Ti Ti Si Si Ti Ti Si Si Ti Ti Ti Si Si Ti Ti Si Si Ti Ti Nb O O Nb Nb O Nb O O Nb Nb O Nb O O Nb Nb O Nb O O Nb Nb O Nb O O Nb Nb O Nb O O Nb Nb O Nb O O Nb Nb O Nb O O Nb Nb O Nb O O Nb Nb O Nb O O Nb Nb O Nb O O Nb Nb O Nb O O Nb Nb O Nb O O Nb Nb O Nb O O Nb Nb O Nb O O Nb Nb O", "substrate_atoms": 72, "positions_from_the_learned_potential_A": [[-3.35, 7.69, 7.53], [-1.52, 9.55, 7.44], [1.51, 5.89, 7.82], [-0.05, 7.73, 8.28], [3.36, 4.35, 8.35], [1.94, 2.44, 9.0], [4.74, 6.33, 9.07], [-0.03, 11.05, 9.34], [-2.2, 8.86, 9.86], [-4.34, 6.73, 10.3], [0.28, 2.02, 10.62], [4.31, 4.7, 10.76], [2.36, 3.32, 11.35], [-0.99, 6.71, 11.41], [0.94, 5.3, 11.93], [-3.03, 8.02, 12.13], [-1.03, 10.0, 12.49], [1.14, 1.14, 12.88], [3.32, 5.65, 13.27], [1.36, 3.65, 13.63], [-1.36, 7.66, 13.8], [-0.01, 5.69, 14.27], [-3.39, 8.98, 14.45], [-1.97, 10.96, 14.93], [-4.71, 6.89, 15.26], [0.07, 2.31, 15.42], [2.19, 4.47, 15.92], [4.24, 6.58, 16.29], [-0.23, 11.59, 16.62], [-4.27, 8.64, 16.84], [-2.24, 10.07, 17.3], [1.02, 6.65, 17.74], [-1.17, 7.97, 18.01], [2.9, 5.07, 18.29], [0.69, 3.25, 18.28], [5.45, 5.59, 18.82], [3.33, 7.69, 7.53], [-1.52, 2.88, 7.44], [-5.16, 5.89, 7.82], [-0.05, 1.05, 8.28], [-3.32, 4.35, 8.35], [1.94, 9.12, 9.0], [-1.94, 6.33, 9.07], [-0.03, 4.37, 9.34], [4.48, 8.86, 9.86], [2.34, 6.73, 10.3], [0.28, 8.7, 10.62], [-2.37, 4.7, 10.76], [2.36, 10.0, 11.35], [5.69, 6.71, 11.41], [0.94, 11.98, 11.93], [3.65, 8.02, 12.13], [-1.03, 3.32, 12.49], [1.14, 7.82, 12.88], [-3.36, 5.65, 13.27], [1.36, 10.34, 13.69], [5.28, 7.61, 13.81], [0.0, 12.35, 14.27], [3.29, 8.99, 14.48], [-1.97, 4.25, 14.93], [1.92, 6.96, 15.2], [0.02, 9.02, 15.51], [-4.39, 4.47, 16.08], [-2.25, 6.7, 16.11], [-0.3, 4.72, 16.54], [2.33, 8.64, 16.87], [-2.12, 3.03, 17.3], [-5.07, 6.54, 18.15], [-0.62, 1.06, 17.69], [-3.75, 4.36, 18.76], [0.54, 9.88, 18.34], [-1.42, 5.54, 18.56], [-1.02, 12.31, 30.83], [3.65, 6.29, 30.96], [-0.35, 0.95, 30.96], [-0.36, 0.93, 28.94], [3.66, 6.29, 28.94], [4.32, 8.3, 28.78], [-1.02, 12.31, 26.68], [3.65, 6.29, 26.75], [-0.36, 0.96, 26.75], [-0.36, 0.94, 24.62], [3.68, 6.29, 24.65], [4.32, 8.3, 24.63], [-1.02, 12.32, 22.53], [3.67, 6.33, 22.59], [-0.33, 0.94, 22.48], [-0.32, 1.1, 20.27], [3.52, 6.32, 20.51], [4.31, 8.28, 20.58], [-3.69, 4.3, 30.83], [0.98, 11.63, 30.96], [-3.03, 6.29, 30.96], [-3.03, 6.28, 28.94], [0.98, 11.64, 28.94], [-5.03, 6.96, 28.78], [-3.69, 4.29, 26.68], [0.98, 11.63, 26.75], [-3.03, 6.3, 26.75], [-3.01, 6.33, 24.66], [0.94, 11.65, 24.66], [-5.03, 6.97, 24.64], [-3.7, 4.29, 22.49], [0.98, 11.65, 22.57], [-3.03, 6.3, 22.58], [-3.07, 6.31, 20.51], [1.02, 11.62, 20.49], [-5.03, 7.0, 20.31], [-2.35, 8.3, 30.83], [-4.36, 8.96, 30.96], [-1.69, 10.3, 30.96], [-1.69, 10.28, 28.94], [-4.36, 8.96, 28.94], [2.99, 4.29, 28.78], [-2.35, 8.3, 26.68], [-4.36, 8.96, 26.75], [-1.69, 10.31, 26.75], [-1.69, 10.3, 24.63], [-4.35, 8.96, 24.63], [2.99, 4.29, 24.64], [-2.35, 8.32, 22.56], [-4.38, 8.89, 22.5], [-1.62, 10.29, 22.53], [-1.8, 10.21, 20.37], [-4.3, 9.04, 20.32], [2.98, 4.27, 20.89], [1.66, 6.97, 30.83], [-0.36, 7.63, 30.96], [2.32, 8.96, 30.96], [2.31, 8.95, 28.94], [-0.35, 7.63, 28.94], [0.32, 9.63, 28.78], [1.65, 6.96, 26.68], [-0.36, 7.62, 26.75], [2.32, 8.97, 26.75], [2.3, 8.94, 24.64], [-0.37, 7.63, 24.64], [0.31, 9.63, 24.65], [1.63, 6.95, 22.54], [-0.35, 7.63, 22.53], [2.27, 8.98, 22.5], [2.35, 8.97, 20.39], [-0.26, 7.57, 20.37], [0.3, 9.62, 20.42], [0.32, 2.96, 30.83], [-1.69, 3.62, 30.96], [0.98, 4.96, 30.96], [0.98, 4.94, 28.94], [-1.69, 3.62, 28.94], [-1.02, 5.62, 28.78], [0.32, 2.96, 26.68], [-1.69, 3.62, 26.75], [0.98, 4.96, 26.75], [0.97, 4.91, 24.65], [-1.65, 3.61, 24.65], [-1.02, 5.63, 24.66], [0.32, 2.93, 22.56], [-1.7, 3.62, 22.56], [0.91, 4.96, 22.57], [1.03, 4.95, 20.42], [-1.78, 3.61, 20.45], [-1.03, 5.61, 20.57]], "relaxed_positions_A": [[-3.35, 7.69, 7.53], [-1.52, 9.55, 7.44], [1.51, 5.89, 7.82], [-0.05, 7.73, 8.28], [3.36, 4.35, 8.35], [1.94, 2.44, 9.0], [4.74, 6.33, 9.07], [-0.03, 11.05, 9.34], [-2.2, 8.86, 9.86], [-4.34, 6.73, 10.3], [0.28, 2.02, 10.62], [4.31, 4.7, 10.76], [2.36, 3.32, 11.35], [-0.99, 6.71, 11.41], [0.94, 5.3, 11.93], [-3.03, 8.02, 12.13], [-1.03, 10.0, 12.49], [1.14, 1.14, 12.88], [3.32, 5.65, 13.27], [1.36, 3.67, 13.64], [-1.37, 7.66, 13.8], [-0.01, 5.68, 14.26], [-3.4, 8.98, 14.47], [-1.96, 10.94, 14.94], [-4.71, 6.9, 15.26], [0.03, 2.36, 15.4], [2.2, 4.47, 15.93], [4.25, 6.58, 16.3], [-0.28, 11.52, 16.62], [-4.39, 8.67, 16.83], [-2.27, 9.97, 17.33], [1.1, 6.61, 17.8], [-1.09, 7.93, 18.0], [2.9, 4.91, 18.39], [0.59, 3.29, 18.31], [5.45, 5.61, 18.83], [3.33, 7.69, 7.53], [-1.52, 2.88, 7.44], [-5.16, 5.89, 7.82], [-0.05, 1.05, 8.28], [-3.32, 4.35, 8.35], [1.94, 9.12, 9.0], [-1.94, 6.33, 9.07], [-0.03, 4.37, 9.34], [4.48, 8.86, 9.86], [2.34, 6.73, 10.3], [0.28, 8.7, 10.62], [-2.37, 4.7, 10.76], [2.36, 10.0, 11.35], [5.69, 6.71, 11.41], [0.94, 11.98, 11.93], [3.65, 8.02, 12.13], [-1.03, 3.32, 12.49], [1.14, 7.82, 12.88], [-3.36, 5.65, 13.27], [1.36, 10.34, 13.69], [5.26, 7.6, 13.83], [0.0, 12.35, 14.28], [3.28, 8.98, 14.5], [-1.96, 4.25, 14.9], [1.92, 6.96, 15.21], [0.04, 9.01, 15.53], [-4.41, 4.47, 16.06], [-2.23, 6.67, 16.11], [-0.31, 4.76, 16.52], [2.33, 8.64, 16.91], [-2.13, 3.08, 17.26], [-5.1, 6.56, 18.17], [-0.65, 1.09, 17.68], [-3.76, 4.41, 18.75], [0.52, 9.91, 18.4], [-1.4, 5.51, 18.62], [-1.05, 12.36, 30.83], [3.62, 6.34, 30.96], [-0.38, 0.99, 30.96], [-0.39, 0.98, 28.94], [3.63, 6.34, 28.94], [4.29, 8.34, 28.78], [-1.05, 12.35, 26.68], [3.62, 6.33, 26.75], [-0.39, 1.0, 26.75], [-0.38, 0.99, 24.63], [3.64, 6.33, 24.67], [4.29, 8.34, 24.62], [-1.06, 12.36, 22.49], [3.63, 6.36, 22.61], [-0.38, 0.99, 22.52], [-0.37, 1.08, 20.33], [3.52, 6.37, 20.53], [4.27, 8.3, 20.59], [-3.72, 4.34, 30.83], [0.95, 11.68, 30.96], [-3.06, 6.34, 30.96], [-3.06, 6.32, 28.94], [0.95, 11.68, 28.94], [-5.06, 7.01, 28.78], [-3.72, 4.34, 26.68], [0.95, 11.68, 26.75], [-3.06, 6.34, 26.75], [-3.05, 6.34, 24.66], [0.94, 11.69, 24.65], [-5.06, 7.01, 24.62], [-3.72, 4.35, 22.51], [0.95, 11.7, 22.58], [-3.05, 6.35, 22.59], [-3.05, 6.41, 20.47], [0.98, 11.7, 20.47], [-5.05, 7.08, 20.39], [-2.38, 8.35, 30.83], [-4.39, 9.01, 30.96], [-1.72, 10.34, 30.96], [-1.72, 10.33, 28.94], [-4.39, 9.01, 28.94], [2.96, 4.33, 28.78], [-2.38, 8.35, 26.68], [-4.39, 9.01, 26.75], [-1.72, 10.35, 26.75], [-1.71, 10.36, 24.64], [-4.39, 9.01, 24.64], [2.96, 4.33, 24.61], [-2.36, 8.37, 22.54], [-4.4, 8.96, 22.53], [-1.67, 10.34, 22.56], [-1.82, 10.26, 20.38], [-4.36, 9.1, 20.37], [2.96, 4.33, 20.93], [1.63, 7.01, 30.83], [-0.39, 7.67, 30.96], [2.29, 9.01, 30.96], [2.28, 8.99, 28.94], [-0.38, 7.67, 28.94], [0.29, 9.68, 28.78], [1.62, 7.01, 26.68], [-0.39, 7.67, 26.75], [2.29, 9.02, 26.75], [2.29, 9.02, 24.65], [-0.39, 7.68, 24.66], [0.29, 9.68, 24.62], [1.61, 7.01, 22.58], [-0.38, 7.68, 22.58], [2.27, 9.02, 22.54], [2.34, 9.02, 20.41], [-0.27, 7.6, 20.42], [0.27, 9.66, 20.52], [0.29, 3.01, 30.83], [-1.72, 3.66, 30.96], [0.95, 5.0, 30.96], [0.95, 4.99, 28.94], [-1.72, 3.67, 28.94], [-1.05, 5.67, 28.78], [0.29, 3.0, 26.68], [-1.72, 3.66, 26.75], [0.95, 5.01, 26.75], [0.95, 4.99, 24.66], [-1.71, 3.66, 24.65], [-1.05, 5.67, 24.63], [0.3, 2.98, 22.56], [-1.72, 3.67, 22.58], [0.91, 5.0, 22.6], [0.98, 5.01, 20.47], [-1.74, 3.6, 20.44], [-1.05, 5.62, 20.67]], "largest_force_eV_per_A": 0.067}, "run_times": ["structure search with the learned potential PET-MAD and D3 (162 atoms): 705 s on 16 vCPUs (AMD EPYC).", "r²SCAN+rVV10 relaxation of a slab in our DFT code, 7 runs (72 to 162 atoms): 82 to 2,054 s each on 16 vCPUs (Intel Xeon).", "r²SCAN+rVV10 single point of a slab in our DFT code, 7 runs (72 to 162 atoms): 69 to 572 s each on 16 vCPUs (AMD EPYC, Intel Xeon)."]}